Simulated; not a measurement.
{"fragment": "CH3NH2", "formula": "CH5N", "face": "CoSi₂(111)", "about": "Part of a network of reactions for the thermal atomic layer deposition of CoSi2 on itself. The slab was cut from the crystal at rev-vdW-DF2's lattice (a = 5.349 Å), and is 10.7 Å thick, with its lowest 50% of atoms held and Si outermost. In rev-vdW-DF2 it had the lowest surface energy of 18 endings of 9 low-index faces that aren't polar, each in its smallest cell, at chemical potentials midway between those of the film's equilibria with its two neighbouring solids. In rev-vdW-DF2's tests of this slab with Cl, CO and an adatom, a finer k-mesh than the energies' moved an energy of adsorption by up to 0.02 eV (1.6%), a wider cell (where the site was the same) by 0.01 eV (1.2%), and more held layers by 0.09 eV (7.5%), where the percentages are of those energies' mean size.", "method": "Plane-wave PAW DFT. rev-vdW-DF2 made the structures and vibrations, from starts that learned potentials proposed, and r²SCAN+rVV10, optB88-vdW and RPBE are single points on those structures. optB88-vdW is close kin to rev-vdW-DF2, so their agreement shows little, and RPBE has no dispersion, so it binds large fragments too weakly. A star marks what is adsorbed. Each fragment is alone in its cell on a clean face, where a film that grows is crowded and rough. Energies are electronic, with no zero-point energy unless they say so. The slab is Co36Si72, with its lowest 54 atoms held, in a cell of 1.12 nm² by 27.5 Å, with a dipole correction. Its k-mesh is 2×2 shifted for structures and 3×3 shifted for energies, which are extrapolated from a Gaussian smearing of 0.2 eV. Each energy had a search for lower electronic states. rev-vdW-DF2's also tested for a magnet, and the other methods have spin only where it found one. Free molecules and solids were relaxed in rev-vdW-DF2 too, in cells and meshes of their own, and each method has one cutoff for them and the slab. Atoms count as bonded within 1.22 times the sum of their covalent radii plus 0.1 Å, and hollows of different stacking aren't told apart. Wavenumbers are with the slab held still, so by the reduced mass the stretch of a bond to one of its atoms is too low, by up to about half where that atom is much the lighter.", "search": "The learned potential PET-MAD relaxed 40 starts, which were made by docking it at random sites. It then tried 16 changes to the lowest. Another learned potential relaxed 96 more starts. DFT relaxed 2 of the proposed structures.", "known_errors": ["Against 9 binding energies of H, O and small molecules on Ru, Rh and Ir, derived from measurements, the mean absolute error was 0.33 eV (29% of the mean size) in rev-vdW-DF2, 0.49 (43%) in r²SCAN+rVV10, 0.33 (29%) in optB88-vdW and 0.29 (25%) in RPBE. In rev-vdW-DF2, all of them were too strong. RPBE's error is mostly that of NH₃ and two alkanes, which it binds too weakly or not at all. In rev-vdW-DF2, 7 differences between them of over 0.2 eV (0.61 on average) were 25% off, and 100% had the right sign. So rev-vdW-DF2 missed our pass mark (0.2 eV and 25%, with differences under 50% off and 85% right in sign). Trends between faces are barely tested. No measured case had a halogen, a precursor or a large ligand, or was on Mo or a compound.", "A random 75 early fragments were searched again, about three times as hard and from another seed. In rev-vdW-DF2 that found a state over 0.1 eV lower (3% of a mean formation energy) in 6 of them, by at most 0.8 eV. The larger ones among them had had about 50 to 65 starts on PET-MAD, where later ones have 112."], "adsorption_energy_eV": {"reaction": "CH3NH2(g) → CH3NH2*", "rev-vdW-DF2": -1.16, "r²SCAN+rVV10": -1.38, "optB88-vdW": -1.15, "RPBE": -0.58, "range": "0.80 eV, 75% of their mean size (0.23 eV without RPBE)", "signs": "agree"}, "formation_energy_eV": {"reaction": "CH4(g) + NH3(g) → CH3NH2* + H2(g)", "rev-vdW-DF2": -0.12, "r²SCAN+rVV10": -0.23, "optB88-vdW": -0.12, "RPBE": 0.58, "range": "0.81 eV, 309% of their mean size (0.11 eV without RPBE)", "signs": "differ, but only by RPBE's"}, "desorption": {"about": "Whole, by detailed balance with an ideal gas, assuming that every collision sticks with no barrier, on 15 sites a nm². It may react sooner. The adsorbate's atoms vibrate harmonically on a rigid slab, with imaginary modes and those under 50 cm⁻¹ raised to that, which understates the entropy of what is loosely bound.", "°C": [200, 300, 400], "rev-vdW-DF2_zero_point_change_on_adsorbing_eV": 0.09, "free_energy_of_adsorption_at_10_Pa_eV": {"rev-vdW-DF2": [0.09, 0.34, 0.58], "r²SCAN+rVV10": [-0.12, 0.12, 0.36], "optB88-vdW": [0.11, 0.35, 0.59], "RPBE": [0.68, 0.92, 1.16]}, "log10_rate_constant_per_s": {"rev-vdW-DF2": [5.2, 7.1, 8.4], "r²SCAN+rVV10": [2.9, 5.2, 6.8], "optB88-vdW": [5.3, 7.2, 8.5], "RPBE": [11.4, 12.2, 12.8], "range": [8.5, 7.0, 6.0], "range_without_RPBE": [2.4, 2.0, 1.7]}}, "in_rev-vdW-DF2": {"bonded": "N to 1 Si", "bonds_to_the_slab_Å": {"N5–Si(s)": [1.98]}, "own_bonds_Å": {"C1–H2": 1.1, "C1–H3": 1.1, "C1–H4": 1.1, "C1–N5": 1.49, "N5–H6": 1.03, "N5–H7": 1.03}, "bader_charge_e": 0.01, "bader_charges_e": {"C1": 0.28, "H2": 0.05, "H3": 0.02, "H4": 0.05, "N5": -1.18, "H6": 0.39, "H7": 0.39}, "work_function_eV": {"clean": 5.15, "with_it": 4.02}, "largest_move_of_a_slab_atom_Å": 0.05, "wavenumbers_cm-1": "53 74 89 201 212 366 651 966 983 1022 1211 1274 1397 1443 1446 1547 2961 3043 3044 3287 3353", "structure_Å": "C1 0.00 0.00 2.78; H2 0.89 0.59 2.52; H3 0.00 -0.25 3.84; H4 -0.90 0.57 2.52; N5 0.01 -1.24 1.95; H6 0.84 -1.81 2.15; H7 -0.81 -1.83 2.14; Si(s) 0.02 -1.01 -0.02"}, "run_times": ["a search for a fragment's poses with the learned potential PET-MAD (115 atoms): 315 s on 16 vCPUs (AMD EPYC).", "relaxations with a learned potential, and not DFT (115 atoms): 15 s on one shared H100.", "rev-vdW-DF2 relaxation of a slab, 3 runs (108 to 115 atoms): 32 to 207 s each on 16 vCPUs (AMD EPYC).", "rev-vdW-DF2 single point on a slab, with a search for lower electronic states, 3 runs (108 to 115 atoms): 19 to 372 s each on 16 vCPUs (AMD EPYC).", "r²SCAN+rVV10 single point on a slab, with a search for lower electronic states, 2 runs (108 to 115 atoms): 115 to 241 s each on 16 vCPUs (AMD EPYC).", "optB88-vdW single point on a slab, with a search for lower electronic states, 2 runs (108 to 115 atoms): 45 to 90 s each on 16 vCPUs (AMD EPYC).", "RPBE single point on a slab, with a search for lower electronic states, 2 runs (108 to 115 atoms): 34 to 52 s each on 16 vCPUs (AMD EPYC).", "rev-vdW-DF2 force constants of an adsorbate by finite differences in the DFT code, 2 runs (115 atoms): 431 to 565 s each on 16 vCPUs (AMD EPYC)."]}